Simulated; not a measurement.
{"material": "amorphous Ti₀.₈La₀.₂O₁.₁₆N₀.₅ on 4H-SiC", "family": "amorphous insulators on GaN and silicon carbide", "design": {"channel": "4H-SiC", "host": "Ti", "guest": "La", "share": 0.2, "nitrogen": 0.3}, "what": "one periodic stack of amorphous Ti₀.₈La₀.₂O₁.₁₆N₀.₅ and 4H-SiC(0001), with two interfaces", "formula": "La7Ti29C120H24N21O49Si120", "method": "Quenched from the melt with the learned potential PET-MAD, and partly relaxed in r²SCAN with the channel's inner planes held. The barriers use this stack's line-up, HSE06 edges for the channel, and dielectric-dependent PBE0 edges for the vibrating glass. The channel is two mirrored halves, whose backs are capped with hydrogen and face each other across a gap.", "check_against_measurements": {"summary": "Barriers for holes were compared with 18 photoemission values from three groups, mostly of simple oxides on GaN. A change of insulator within one group's values was 0.63 eV off, against 1.03 eV for predicting no change, but among the metal oxides alone it was hardly better than predicting no change. Barriers for electrons failed the same check (1.6 eV off, no better than no change), and oxynitrides, the interface's own dipole and the other properties are unchecked.", "properties": {"barrier for holes": {"bar": "missed, with an error in a change of 0.63 eV, where 0.5 was allowed and predicting no change gives 1.03", "least_change_taken_as_resolved": "0.65 eV"}}, "failed": {"barrier for electrons": "an error in a change of 1.63 eV, against a bar of 0.50 and 1.60 for predicting no change"}}, "known_limit": "Against 12 measured cases on GaN and SiC, ten of this method's conduction edges were within about 0.8 eV, as often high as low. MgO's was about 3 eV too low, and that of an oxide of Al and Ti 1.5 eV too high. So a change in the barrier for electrons between insulators was no better than predicting none.", "caveats": ["By our own rule, a cell is partly crystallised if its cations' strongest Bragg peak is over half a perfect crystal's. Glassy ones have 0.15 to 0.4 of it, and some lie between.", "The hybrid's gaps of these glasses can miss those of real films by about 2 eV either way. Silica's is 9.9 eV against a measured 8.9 (Afanas'ev and Stesmans, 2000), and MgO's barriers on GaN are 2.3 eV for holes and 0.1 for electrons, against a measured 1.2 and 2.8 (Supardan and colleagues, 2019)."], "quench_ps": 13.8, "partly_crystallised": false, "strongest_bragg_peak_of_the_cations": 0.29, "barriers_ev": {"electrons": -0.406, "holes": 0.647}, "r2scan_gap_at_one_k_point_ev": 1.547, "largest_force_left_ev_angstrom": 0.056, "structure_from_learned_potential": {"lattice_angstrom": [[9.228, 5.328, 0.0], [-9.228, 5.328, 0.0], [0.0, 0.0, 43.422]], "sites_fractional": [["Si", 0.0015, 0.5064, 0.6311], ["Si", 0.169, 0.837, 0.6308], ["Si", 0.0012, 0.004, 0.6308], ["Si", 0.1666, 0.3361, 0.6311], ["Si", 0.3331, 0.6679, 0.6314], ["Si", 0.3332, 0.1698, 0.6321], ["Si", 0.5019, 0.5022, 0.6314], ["Si", 0.6682, 0.8338, 0.6308], ["Si", 0.5006, 0.9979, 0.6306], ["Si", 0.6707, 0.3349, 0.6312], ["Si", 0.8368, 0.6714, 0.6316], ["Si", 0.8317, 0.1646, 0.6307], ["C", 0.1678, 0.6705, 0.6162], ["C", 0.3353, 0.003, 0.6173], ["C", 0.1681, 0.1705, 0.6166], ["C", 0.3333, 0.5013, 0.6169], ["C", 0.5005, 0.8323, 0.6164], ["C", 0.5019, 0.3337, 0.6175], ["C", 0.6695, 0.6683, 0.6168], ["C", 0.8343, 0.0011, 0.616], ["C", 0.6665, 0.1659, 0.6167], ["C", 0.8348, 0.5038, 0.6168], ["C", 0.0029, 0.837, 0.6167], ["C", 0.9984, 0.3355, 0.6175], ["Si", 0.1667, 0.6674, 0.573], ["Si", 0.3336, 0.0006, 0.5734], ["Si", 0.1671, 0.1676, 0.5732], ["Si", 0.3332, 0.5002, 0.5734], ["Si", 0.4999, 0.8328, 0.5731], ["Si", 0.5001, 0.3331, 0.5736], ["Si", 0.6673, 0.6669, 0.5734], ["Si", 0.8334, 0.0001, 0.5729], ["Si", 0.6665, 0.1663, 0.5731], ["Si", 0.8334, 0.5008, 0.5733], ["Si", 0.0004, 0.8338, 0.5732], ["Si", 0.9996, 0.3336, 0.5734], ["C", 0.1667, 0.5, 0.5588], ["C", 0.3333, 0.8333, 0.5588], ["C", 0.1667, 1.0, 0.5588], ["C", 0.3333, 0.3333, 0.5588], ["C", 0.5, 0.6667, 0.5588], ["C", 0.5, 0.1667, 0.5588], ["C", 0.6667, 0.5, 0.5588], ["C", 0.8333, 0.8333, 0.5588], ["C", 0.6667, 1.0, 0.5588], ["C", 0.8333, 0.3333, 0.5588], ["C", 0.0, 0.6667, 0.5588], ["C", 0.0, 0.1667, 0.5588], ["Si", 0.1667, 0.5, 0.5151], ["Si", 0.3333, 0.8333, 0.5151], ["Si", 0.1667, 1.0, 0.5151], ["Si", 0.3333, 0.3333, 0.5151], ["Si", 0.5, 0.6667, 0.5151], ["Si", 0.5, 0.1667, 0.5151], ["Si", 0.6667, 0.5, 0.5151], ["Si", 0.8333, 0.8333, 0.5151], ["Si", 0.6667, 1.0, 0.5151], ["Si", 0.8333, 0.3333, 0.5151], ["Si", 0.0, 0.6667, 0.5151], ["Si", 0.0, 0.1667, 0.5151], ["C", 0.1667, 0.6667, 0.5006], ["C", 0.3333, 0.0, 0.5006], ["C", 0.1667, 0.1667, 0.5006], ["C", 0.3333, 0.5, 0.5006], ["C", 0.5, 0.8333, 0.5006], ["C", 0.5, 0.3333, 0.5006], ["C", 0.6667, 0.6667, 0.5006], ["C", 0.8333, 0.0, 0.5006], ["C", 0.6667, 0.1667, 0.5006], ["C", 0.8333, 0.5, 0.5006], ["C", 0.0, 0.8333, 0.5006], ["C", 0.0, 0.3333, 0.5006], ["Si", 0.1667, 0.6667, 0.4571], ["Si", 0.3333, 0.0, 0.4571], ["Si", 0.1667, 0.1667, 0.4571], ["Si", 0.3333, 0.5, 0.4571], ["Si", 0.5, 0.8333, 0.4571], ["Si", 0.5, 0.3333, 0.4571], ["Si", 0.6667, 0.6667, 0.4571], ["Si", 0.8333, 0.0, 0.4571], ["Si", 0.6667, 0.1667, 0.4571], ["Si", 0.8333, 0.5, 0.4571], ["Si", 0.0, 0.8333, 0.4571], ["Si", 0.0, 0.3333, 0.4571], ["C", 1.0, 0.5, 0.4428], ["C", 0.1667, 0.8333, 0.4428], ["C", 0.0, 0.0, 0.4428], ["C", 0.1667, 0.3333, 0.4428], ["C", 0.3333, 0.6667, 0.4428], ["C", 0.3333, 0.1667, 0.4428], ["C", 0.5, 0.5, 0.4428], ["C", 0.6667, 0.8333, 0.4428], ["C", 0.5, 1.0, 0.4428], ["C", 0.6667, 0.3333, 0.4428], ["C", 0.8333, 0.6667, 0.4428], ["C", 0.8333, 0.1667, 0.4428], ["Si", 1.0, 0.5, 0.3992], ["Si", 0.1667, 0.8333, 0.3992], ["Si", 0.0, 0.0, 0.3992], ["Si", 0.1667, 0.3333, 0.3992], ["Si", 0.3333, 0.6667, 0.3992], ["Si", 0.3333, 0.1667, 0.3992], ["Si", 0.5, 0.5, 0.3992], ["Si", 0.6667, 0.8333, 0.3992], ["Si", 0.5, 1.0, 0.3992], ["Si", 0.6667, 0.3333, 0.3992], ["Si", 0.8333, 0.6667, 0.3992], ["Si", 0.8333, 0.1667, 0.3992], ["C", 0.1667, 0.6667, 0.3846], ["C", 0.3333, 0.0, 0.3846], ["C", 0.1667, 0.1667, 0.3846], ["C", 0.3333, 0.5, 0.3846], ["C", 0.5, 0.8333, 0.3846], ["C", 0.5, 0.3333, 0.3846], ["C", 0.6667, 0.6667, 0.3846], ["C", 0.8333, 0.0, 0.3846], ["C", 0.6667, 0.1667, 0.3846], ["C", 0.8333, 0.5, 0.3846], ["C", 0.0, 0.8333, 0.3846], ["C", 0.0, 0.3333, 0.3846], ["H", 0.1667, 0.6667, 0.36], ["H", 0.3333, 0.0, 0.36], ["H", 0.1667, 0.1667, 0.36], ["H", 0.3333, 0.5, 0.36], ["H", 0.5, 0.8333, 0.36], ["H", 0.5, 0.3333, 0.36], ["H", 0.6667, 0.6667, 0.36], ["H", 0.8333, 0.0, 0.36], ["H", 0.6667, 0.1667, 0.36], ["H", 0.8333, 0.5, 0.36], ["H", 0.0, 0.8333, 0.36], ["H", 0.0, 0.3333, 0.36], ["Si", 0.9967, 0.4999, 0.9973], ["Si", 0.1614, 0.8284, 0.9999], ["Si", 0.9997, 0.011, 0.9958], ["Si", 0.1664, 0.3369, 0.0], ["Si", 0.336, 0.671, 0.0009], ["Si", 0.329, 0.1697, 0.9984], ["Si", 0.4994, 0.4999, 0.9994], ["Si", 0.6678, 0.8383, 0.0001], ["Si", 0.4944, 0.9983, 0.9974], ["Si", 0.66, 0.3289, 0.9998], ["Si", 0.8323, 0.6697, 0.0078], ["Si", 0.8299, 0.1668, 0.9984], ["C", 0.1634, 0.6631, 0.0141], ["C", 0.3287, 0.0004, 0.013], ["C", 0.1643, 0.1686, 0.0139], ["C", 0.3345, 0.5021, 0.0144], ["C", 0.5015, 0.8368, 0.0149], ["C", 0.4976, 0.3331, 0.0143], ["C", 0.6648, 0.6688, 0.0142], ["C", 0.8341, 0.0028, 0.0136], ["C", 0.6631, 0.1654, 0.0135], ["C", 0.8306, 0.4997, 0.0132], ["C", 0.9982, 0.8395, 0.0132], ["C", 0.9971, 0.3351, 0.0132], ["Si", 0.1662, 0.6654, 0.0577], ["Si", 0.3331, 0.0003, 0.0571], ["Si", 0.166, 0.1666, 0.0575], ["Si", 0.3333, 0.4999, 0.0579], ["Si", 0.5005, 0.8349, 0.058], ["Si", 0.4988, 0.3324, 0.0578], ["Si", 0.6656, 0.6671, 0.0588], ["Si", 0.834, 0.0013, 0.0574], ["Si", 0.6654, 0.1656, 0.0574], ["Si", 0.8332, 0.4991, 0.0584], ["Si", 0.0004, 0.836, 0.0582], ["Si", 0.9997, 0.3338, 0.0573], ["C", 0.1667, 0.5, 0.0724], ["C", 0.3333, 0.8333, 0.0724], ["C", 0.1667, 1.0, 0.0724], ["C", 0.3333, 0.3333, 0.0724], ["C", 0.5, 0.6667, 0.0724], ["C", 0.5, 0.1667, 0.0724], ["C", 0.6667, 0.5, 0.0724], ["C", 0.8333, 0.8333, 0.0724], ["C", 0.6667, 1.0, 0.0724], ["C", 0.8333, 0.3333, 0.0724], ["C", 0.0, 0.6667, 0.0724], ["C", 0.0, 0.1667, 0.0724], ["Si", 0.1667, 0.5, 0.116], ["Si", 0.3333, 0.8333, 0.116], ["Si", 0.1667, 1.0, 0.116], ["Si", 0.3333, 0.3333, 0.116], ["Si", 0.5, 0.6667, 0.116], ["Si", 0.5, 0.1667, 0.116], ["Si", 0.6667, 0.5, 0.116], ["Si", 0.8333, 0.8333, 0.116], ["Si", 0.6667, 1.0, 0.116], ["Si", 0.8333, 0.3333, 0.116], ["Si", 0.0, 0.6667, 0.116], ["Si", 0.0, 0.1667, 0.116], ["C", 0.1667, 0.6667, 0.1305], ["C", 0.3333, 0.0, 0.1305], ["C", 0.1667, 0.1667, 0.1305], ["C", 0.3333, 0.5, 0.1305], ["C", 0.5, 0.8333, 0.1305], ["C", 0.5, 0.3333, 0.1305], ["C", 0.6667, 0.6667, 0.1305], ["C", 0.8333, 0.0, 0.1305], ["C", 0.6667, 0.1667, 0.1305], ["C", 0.8333, 0.5, 0.1305], ["C", 0.0, 0.8333, 0.1305], ["C", 0.0, 0.3333, 0.1305], ["Si", 0.1667, 0.6667, 0.174], ["Si", 0.3333, 0.0, 0.174], ["Si", 0.1667, 0.1667, 0.174], ["Si", 0.3333, 0.5, 0.174], ["Si", 0.5, 0.8333, 0.174], ["Si", 0.5, 0.3333, 0.174], ["Si", 0.6667, 0.6667, 0.174], ["Si", 0.8333, 0.0, 0.174], ["Si", 0.6667, 0.1667, 0.174], ["Si", 0.8333, 0.5, 0.174], ["Si", 0.0, 0.8333, 0.174], ["Si", 0.0, 0.3333, 0.174], ["C", 1.0, 0.5, 0.1883], ["C", 0.1667, 0.8333, 0.1883], ["C", 0.0, 0.0, 0.1883], ["C", 0.1667, 0.3333, 0.1883], ["C", 0.3333, 0.6667, 0.1883], ["C", 0.3333, 0.1667, 0.1883], ["C", 0.5, 0.5, 0.1883], ["C", 0.6667, 0.8333, 0.1883], ["C", 0.5, 1.0, 0.1883], ["C", 0.6667, 0.3333, 0.1883], ["C", 0.8333, 0.6667, 0.1883], ["C", 0.8333, 0.1667, 0.1883], ["Si", 1.0, 0.5, 0.2319], ["Si", 0.1667, 0.8333, 0.2319], ["Si", 0.0, 0.0, 0.2319], ["Si", 0.1667, 0.3333, 0.2319], ["Si", 0.3333, 0.6667, 0.2319], ["Si", 0.3333, 0.1667, 0.2319], ["Si", 0.5, 0.5, 0.2319], ["Si", 0.6667, 0.8333, 0.2319], ["Si", 0.5, 1.0, 0.2319], ["Si", 0.6667, 0.3333, 0.2319], ["Si", 0.8333, 0.6667, 0.2319], ["Si", 0.8333, 0.1667, 0.2319], ["C", 0.1667, 0.6667, 0.2465], ["C", 0.3333, 0.0, 0.2465], ["C", 0.1667, 0.1667, 0.2465], ["C", 0.3333, 0.5, 0.2465], ["C", 0.5, 0.8333, 0.2465], ["C", 0.5, 0.3333, 0.2465], ["C", 0.6667, 0.6667, 0.2465], ["C", 0.8333, 0.0, 0.2465], ["C", 0.6667, 0.1667, 0.2465], ["C", 0.8333, 0.5, 0.2465], ["C", 0.0, 0.8333, 0.2465], ["C", 0.0, 0.3333, 0.2465], ["H", 0.1667, 0.6667, 0.2711], ["H", 0.3333, 0.0, 0.2711], ["H", 0.1667, 0.1667, 0.2711], ["H", 0.3333, 0.5, 0.2711], ["H", 0.5, 0.8333, 0.2711], ["H", 0.5, 0.3333, 0.2711], ["H", 0.6667, 0.6667, 0.2711], ["H", 0.8333, 0.0, 0.2711], ["H", 0.6667, 0.1667, 0.2711], ["H", 0.8333, 0.5, 0.2711], ["H", 0.0, 0.8333, 0.2711], ["H", 0.0, 0.3333, 0.2711], ["O", 0.4553, 0.7098, 0.9085], ["O", 0.7974, 0.2022, 0.8444], ["O", 0.0102, 0.5248, 0.6689], ["N", 0.1981, 0.5367, 0.7803], ["N", 0.1931, 0.6914, 0.7188], ["O", 0.7891, 0.6964, 0.8391], ["O", 0.6561, 0.324, 0.9616], ["O", 0.7002, 0.0406, 0.7842], ["Ti", 0.6617, 0.8974, 0.761], ["Ti", 0.0343, 0.5416, 0.8034], ["O", 0.8882, 0.5357, 0.7212], ["Ti", 0.7844, 0.8538, 0.8249], ["O", 0.1001, 0.9565, 0.7807], ["N", 0.0098, 0.2296, 0.9064], ["O", 0.3179, 0.1657, 0.6699], ["Ti", 0.076, 0.3551, 0.7584], ["Ti", 0.8618, 0.0668, 0.9278], ["O", 0.6013, 0.2223, 0.7851], ["Ti", 0.1649, 0.1992, 0.933], ["N", 0.9967, 0.8427, 0.7208], ["O", 0.7129, 0.5103, 0.9185], ["La", 0.3722, 0.6084, 0.8257], ["O", 0.4912, 0.7323, 0.7763], ["O", 0.6682, 0.9912, 0.9116], ["Ti", 0.6671, 0.983, 0.6948], ["Ti", 0.8052, 0.8079, 0.6985], ["N", 0.28, 0.4929, 0.727], ["Ti", 0.3237, 0.655, 0.7494], ["O", 0.3528, 0.0068, 0.8066], ["La", 0.5872, 0.1003, 0.8755], ["Ti", 0.3476, 0.8622, 0.7001], ["O", 0.0514, 0.1842, 0.7798], ["Ti", 0.1668, 0.8504, 0.8084], ["O", 0.3234, 0.8591, 0.8843], ["O", 0.6928, 0.3349, 0.6683], ["Ti", 0.9675, 0.3263, 0.8731], ["O", 0.1339, 0.8016, 0.9638], ["Ti", 0.3949, 0.3029, 0.871], ["Ti", 0.654, 0.4844, 0.8339], ["O", 0.8563, 0.9089, 0.8992], ["Ti", 0.1428, 0.7344, 0.871], ["O", 0.3169, 0.6669, 0.6687], ["O", 0.9723, 0.4894, 0.9591], ["La", 0.6499, 0.6789, 0.8985], ["O", 0.3525, 0.683, 0.9636], ["Ti", 0.0043, 0.0012, 0.7558], ["Ti", 0.0198, 0.9275, 0.8796], ["La", 0.4113, 0.3761, 0.7104], ["O", 0.8225, 0.1493, 0.669], ["O", 0.6634, 0.1464, 0.7206], ["Ti", 0.1562, 0.4999, 0.696], ["N", 0.1885, 0.6936, 0.8274], ["N", 0.9883, 0.3349, 0.7164], ["O", 0.5783, 0.4774, 0.7975], ["O", 0.4791, 0.2213, 0.901], ["O", 0.6149, 0.8166, 0.839], ["O", 0.1755, 0.0899, 0.8967], ["Ti", 0.7708, 0.2565, 0.8045], ["O", 0.6706, 0.8368, 0.9619], ["N", 0.4808, 0.9808, 0.9583], ["N", 0.8168, 0.9876, 0.7224], ["O", 0.1556, 0.3398, 0.6694], ["Ti", 0.156, 0.0195, 0.6966], ["Ti", 0.9885, 0.1654, 0.6983], ["O", 0.9505, 0.0159, 0.8398], ["Ti", 0.5231, 0.1768, 0.7449], ["N", 0.0104, 0.0446, 0.956], ["N", 0.3514, 0.3726, 0.9104], ["O", 0.1745, 0.8459, 0.6698], ["Ti", 0.4112, 0.2009, 0.8045], ["La", 0.2301, 0.5253, 0.9239], ["O", 0.8565, 0.6887, 0.6696], ["O", 0.8278, 0.4541, 0.8202], ["N", 0.0082, 0.0155, 0.6702], ["La", 0.7762, 0.5911, 0.7618], ["O", 0.6799, 0.6759, 0.7243], ["Ti", 0.8041, 0.4186, 0.9321], ["O", 0.8264, 0.1604, 0.961], ["O", 0.1738, 0.3476, 0.9623], ["O", 0.3456, 0.015, 0.7183], ["N", 0.1283, 0.1444, 0.7227], ["O", 0.5021, 0.5013, 0.6681], ["Ti", 0.5281, 0.8541, 0.9404], ["O", 0.501, 0.9814, 0.6686], ["O", 0.3808, 0.2169, 0.7631], ["N", 0.0956, 0.3588, 0.8397], ["Ti", 0.0952, 0.1983, 0.8237], ["O", 0.099, 0.8724, 0.8439], ["N", 0.62, 0.3554, 0.7278], ["Ti", 0.4799, 0.3454, 0.9353], ["O", 0.0211, 0.6826, 0.7828], ["O", 0.7936, 0.3099, 0.8997], ["La", 0.2682, 0.9599, 0.9288], ["N", 0.6794, 0.8461, 0.6702], ["O", 0.8045, 0.8552, 0.7797], ["Ti", 0.0176, 0.6934, 0.7007], ["O", 0.5158, 0.5043, 0.9623], ["N", 0.5118, 0.4959, 0.8584], ["O", 0.5436, 0.2737, 0.8419], ["N", 0.9193, 0.3538, 0.7774], ["O", 0.4996, 0.8576, 0.7236], ["N", 0.2814, 0.2311, 0.8309], ["Ti", 0.7694, 0.3379, 0.7062], ["N", 0.0413, 0.7873, 0.8982], ["O", 0.0731, 0.5312, 0.8842], ["N", 0.327, 0.1902, 0.9586]]}, "structure_after_r2scan": {"lattice_angstrom": [[9.228, 5.328, 0.0], [-9.228, 5.328, 0.0], [0.0, 0.0, 43.422]], "sites_fractional": [["Si", 0.0022, 0.5044, 0.6314], ["Si", 0.1692, 0.8346, 0.6309], ["Si", 0.0015, 0.0018, 0.6309], ["Si", 0.1675, 0.3343, 0.631], ["Si", 0.3337, 0.667, 0.6315], ["Si", 0.3334, 0.1673, 0.632], ["Si", 0.5021, 0.501, 0.6315], ["Si", 0.6688, 0.8324, 0.631], ["Si", 0.5018, 0.9968, 0.6308], ["Si", 0.6699, 0.3332, 0.6313], ["Si", 0.8368, 0.669, 0.6318], ["Si", 0.8328, 0.1636, 0.6309], ["C", 0.1681, 0.6686, 0.6164], ["C", 0.3358, 0.001, 0.6176], ["C", 0.1684, 0.1686, 0.6167], ["C", 0.3339, 0.5004, 0.617], ["C", 0.5011, 0.8313, 0.6165], ["C", 0.5016, 0.3324, 0.6176], ["C", 0.6696, 0.6667, 0.6169], ["C", 0.8349, 0.0001, 0.6161], ["C", 0.6672, 0.1653, 0.617], ["C", 0.8349, 0.5016, 0.6172], ["C", 0.0029, 0.8349, 0.6169], ["C", 0.9995, 0.3342, 0.6177], ["Si", 0.1667, 0.6671, 0.5732], ["Si", 0.3337, 0.0001, 0.5735], ["Si", 0.167, 0.1672, 0.5733], ["Si", 0.3333, 0.5001, 0.5735], ["Si", 0.5001, 0.8325, 0.5732], ["Si", 0.5, 0.3328, 0.5737], ["Si", 0.6673, 0.6667, 0.5734], ["Si", 0.8336, 0.9999, 0.573], ["Si", 0.6666, 0.1661, 0.5733], ["Si", 0.8336, 0.5006, 0.5734], ["Si", 0.0004, 0.8334, 0.5733], ["Si", 0.9997, 0.3334, 0.5735], ["C", 0.1667, 0.5, 0.5588], ["C", 0.3333, 0.8333, 0.5588], ["C", 0.1667, 1.0, 0.5588], ["C", 0.3333, 0.3333, 0.5588], ["C", 0.5, 0.6667, 0.5588], ["C", 0.5, 0.1667, 0.5588], ["C", 0.6667, 0.5, 0.5588], ["C", 0.8333, 0.8333, 0.5588], ["C", 0.6667, 1.0, 0.5588], ["C", 0.8333, 0.3333, 0.5588], ["C", 0.0, 0.6667, 0.5588], ["C", 0.0, 0.1667, 0.5588], ["Si", 0.1667, 0.5, 0.5151], ["Si", 0.3333, 0.8333, 0.5151], ["Si", 0.1667, 1.0, 0.5151], ["Si", 0.3333, 0.3333, 0.5151], ["Si", 0.5, 0.6667, 0.5151], ["Si", 0.5, 0.1667, 0.5151], ["Si", 0.6667, 0.5, 0.5151], ["Si", 0.8333, 0.8333, 0.5151], ["Si", 0.6667, 1.0, 0.5151], ["Si", 0.8333, 0.3333, 0.5151], ["Si", 0.0, 0.6667, 0.5151], ["Si", 0.0, 0.1667, 0.5151], ["C", 0.1667, 0.6667, 0.5006], ["C", 0.3333, 0.0, 0.5006], ["C", 0.1667, 0.1667, 0.5006], ["C", 0.3333, 0.5, 0.5006], ["C", 0.5, 0.8333, 0.5006], ["C", 0.5, 0.3333, 0.5006], ["C", 0.6667, 0.6667, 0.5006], ["C", 0.8333, 0.0, 0.5006], ["C", 0.6667, 0.1667, 0.5006], ["C", 0.8333, 0.5, 0.5006], ["C", 0.0, 0.8333, 0.5006], ["C", 0.0, 0.3333, 0.5006], ["Si", 0.1667, 0.6667, 0.4571], ["Si", 0.3333, 0.0, 0.4571], ["Si", 0.1667, 0.1667, 0.4571], ["Si", 0.3333, 0.5, 0.4571], ["Si", 0.5, 0.8333, 0.4571], ["Si", 0.5, 0.3333, 0.4571], ["Si", 0.6667, 0.6667, 0.4571], ["Si", 0.8333, 0.0, 0.4571], ["Si", 0.6667, 0.1667, 0.4571], ["Si", 0.8333, 0.5, 0.4571], ["Si", 0.0, 0.8333, 0.4571], ["Si", 0.0, 0.3333, 0.4571], ["C", 1.0, 0.5, 0.4428], ["C", 0.1667, 0.8333, 0.4428], ["C", 0.0, 0.0, 0.4428], ["C", 0.1667, 0.3333, 0.4428], ["C", 0.3333, 0.6667, 0.4428], ["C", 0.3333, 0.1667, 0.4428], ["C", 0.5, 0.5, 0.4428], ["C", 0.6667, 0.8333, 0.4428], ["C", 0.5, 1.0, 0.4428], ["C", 0.6667, 0.3333, 0.4428], ["C", 0.8333, 0.6667, 0.4428], ["C", 0.8333, 0.1667, 0.4428], ["Si", 1.0, 0.5, 0.3992], ["Si", 0.1667, 0.8333, 0.3992], ["Si", 0.0, 0.0, 0.3992], ["Si", 0.1667, 0.3333, 0.3992], ["Si", 0.3333, 0.6667, 0.3992], ["Si", 0.3333, 0.1667, 0.3992], ["Si", 0.5, 0.5, 0.3992], ["Si", 0.6667, 0.8333, 0.3992], ["Si", 0.5, 1.0, 0.3992], ["Si", 0.6667, 0.3333, 0.3992], ["Si", 0.8333, 0.6667, 0.3992], ["Si", 0.8333, 0.1667, 0.3992], ["C", 0.1667, 0.6667, 0.3846], ["C", 0.3333, 0.0, 0.3846], ["C", 0.1667, 0.1667, 0.3846], ["C", 0.3333, 0.5, 0.3846], ["C", 0.5, 0.8333, 0.3846], ["C", 0.5, 0.3333, 0.3846], ["C", 0.6667, 0.6667, 0.3846], ["C", 0.8333, 0.0, 0.3846], ["C", 0.6667, 0.1667, 0.3846], ["C", 0.8333, 0.5, 0.3846], ["C", 0.0, 0.8333, 0.3846], ["C", 0.0, 0.3333, 0.3846], ["H", 0.1667, 0.6667, 0.36], ["H", 0.3333, 0.0, 0.36], ["H", 0.1667, 0.1667, 0.36], ["H", 0.3333, 0.5, 0.36], ["H", 0.5, 0.8333, 0.36], ["H", 0.5, 0.3333, 0.36], ["H", 0.6667, 0.6667, 0.36], ["H", 0.8333, 0.0, 0.36], ["H", 0.6667, 0.1667, 0.36], ["H", 0.8333, 0.5, 0.36], ["H", 0.0, 0.8333, 0.36], ["H", 0.0, 0.3333, 0.36], ["Si", 0.9967, 0.4977, 0.9977], ["Si", 0.1603, 0.8263, 0.0004], ["Si", 0.9998, 0.0085, 0.9966], ["Si", 0.1669, 0.3348, 0.9998], ["Si", 0.3348, 0.6679, 0.0008], ["Si", 0.3292, 0.1672, 0.9987], ["Si", 0.5001, 0.4975, 0.9992], ["Si", 0.6677, 0.8358, 0.0007], ["Si", 0.4945, 0.9955, 0.9977], ["Si", 0.6603, 0.3264, 0.0002], ["Si", 0.8329, 0.6679, 0.0075], ["Si", 0.8299, 0.1643, 0.9986], ["C", 0.1635, 0.6616, 0.0143], ["C", 0.3289, 0.9983, 0.0133], ["C", 0.165, 0.1675, 0.0142], ["C", 0.3348, 0.5003, 0.0142], ["C", 0.5007, 0.8337, 0.015], ["C", 0.498, 0.3313, 0.0144], ["C", 0.665, 0.6665, 0.0144], ["C", 0.8334, 0.0008, 0.0141], ["C", 0.6634, 0.1634, 0.0138], ["C", 0.8305, 0.498, 0.0135], ["C", 0.9978, 0.8374, 0.014], ["C", 0.9975, 0.3329, 0.0132], ["Si", 0.1662, 0.6649, 0.0576], ["Si", 0.3331, 0.0, 0.0571], ["Si", 0.166, 0.1665, 0.0575], ["Si", 0.3334, 0.4995, 0.0576], ["Si", 0.5003, 0.8343, 0.0579], ["Si", 0.4987, 0.332, 0.0577], ["Si", 0.6657, 0.6666, 0.0587], ["Si", 0.8339, 0.0009, 0.0575], ["Si", 0.6653, 0.1651, 0.0574], ["Si", 0.8331, 0.499, 0.0584], ["Si", 1.0, 0.8355, 0.0583], ["Si", 0.9999, 0.3334, 0.0571], ["C", 0.1667, 0.5, 0.0724], ["C", 0.3333, 0.8333, 0.0724], ["C", 0.1667, 1.0, 0.0724], ["C", 0.3333, 0.3333, 0.0724], ["C", 0.5, 0.6667, 0.0724], ["C", 0.5, 0.1667, 0.0724], ["C", 0.6667, 0.5, 0.0724], ["C", 0.8333, 0.8333, 0.0724], ["C", 0.6667, 1.0, 0.0724], ["C", 0.8333, 0.3333, 0.0724], ["C", 0.0, 0.6667, 0.0724], ["C", 0.0, 0.1667, 0.0724], ["Si", 0.1667, 0.5, 0.116], ["Si", 0.3333, 0.8333, 0.116], ["Si", 0.1667, 1.0, 0.116], ["Si", 0.3333, 0.3333, 0.116], ["Si", 0.5, 0.6667, 0.116], ["Si", 0.5, 0.1667, 0.116], ["Si", 0.6667, 0.5, 0.116], ["Si", 0.8333, 0.8333, 0.116], ["Si", 0.6667, 1.0, 0.116], ["Si", 0.8333, 0.3333, 0.116], ["Si", 0.0, 0.6667, 0.116], ["Si", 0.0, 0.1667, 0.116], ["C", 0.1667, 0.6667, 0.1305], ["C", 0.3333, 0.0, 0.1305], ["C", 0.1667, 0.1667, 0.1305], ["C", 0.3333, 0.5, 0.1305], ["C", 0.5, 0.8333, 0.1305], ["C", 0.5, 0.3333, 0.1305], ["C", 0.6667, 0.6667, 0.1305], ["C", 0.8333, 0.0, 0.1305], ["C", 0.6667, 0.1667, 0.1305], ["C", 0.8333, 0.5, 0.1305], ["C", 0.0, 0.8333, 0.1305], ["C", 0.0, 0.3333, 0.1305], ["Si", 0.1667, 0.6667, 0.174], ["Si", 0.3333, 0.0, 0.174], ["Si", 0.1667, 0.1667, 0.174], ["Si", 0.3333, 0.5, 0.174], ["Si", 0.5, 0.8333, 0.174], ["Si", 0.5, 0.3333, 0.174], ["Si", 0.6667, 0.6667, 0.174], ["Si", 0.8333, 0.0, 0.174], ["Si", 0.6667, 0.1667, 0.174], ["Si", 0.8333, 0.5, 0.174], ["Si", 0.0, 0.8333, 0.174], ["Si", 0.0, 0.3333, 0.174], ["C", 1.0, 0.5, 0.1883], ["C", 0.1667, 0.8333, 0.1883], ["C", 0.0, 0.0, 0.1883], ["C", 0.1667, 0.3333, 0.1883], ["C", 0.3333, 0.6667, 0.1883], ["C", 0.3333, 0.1667, 0.1883], ["C", 0.5, 0.5, 0.1883], ["C", 0.6667, 0.8333, 0.1883], ["C", 0.5, 1.0, 0.1883], ["C", 0.6667, 0.3333, 0.1883], ["C", 0.8333, 0.6667, 0.1883], ["C", 0.8333, 0.1667, 0.1883], ["Si", 1.0, 0.5, 0.2319], ["Si", 0.1667, 0.8333, 0.2319], ["Si", 0.0, 0.0, 0.2319], ["Si", 0.1667, 0.3333, 0.2319], ["Si", 0.3333, 0.6667, 0.2319], ["Si", 0.3333, 0.1667, 0.2319], ["Si", 0.5, 0.5, 0.2319], ["Si", 0.6667, 0.8333, 0.2319], ["Si", 0.5, 1.0, 0.2319], ["Si", 0.6667, 0.3333, 0.2319], ["Si", 0.8333, 0.6667, 0.2319], ["Si", 0.8333, 0.1667, 0.2319], ["C", 0.1667, 0.6667, 0.2465], ["C", 0.3333, 0.0, 0.2465], ["C", 0.1667, 0.1667, 0.2465], ["C", 0.3333, 0.5, 0.2465], ["C", 0.5, 0.8333, 0.2465], ["C", 0.5, 0.3333, 0.2465], ["C", 0.6667, 0.6667, 0.2465], ["C", 0.8333, 0.0, 0.2465], ["C", 0.6667, 0.1667, 0.2465], ["C", 0.8333, 0.5, 0.2465], ["C", 0.0, 0.8333, 0.2465], ["C", 0.0, 0.3333, 0.2465], ["H", 0.1667, 0.6667, 0.2711], ["H", 0.3333, 0.0, 0.2711], ["H", 0.1667, 0.1667, 0.2711], ["H", 0.3333, 0.5, 0.2711], ["H", 0.5, 0.8333, 0.2711], ["H", 0.5, 0.3333, 0.2711], ["H", 0.6667, 0.6667, 0.2711], ["H", 0.8333, 0.0, 0.2711], ["H", 0.6667, 0.1667, 0.2711], ["H", 0.8333, 0.5, 0.2711], ["H", 0.0, 0.8333, 0.2711], ["H", 0.0, 0.3333, 0.2711], ["O", 0.4603, 0.696, 0.9095], ["O", 0.7975, 0.1877, 0.8451], ["O", 0.0118, 0.5208, 0.6695], ["N", 0.202, 0.5249, 0.7803], ["N", 0.1959, 0.6852, 0.7195], ["O", 0.7966, 0.6895, 0.8422], ["O", 0.6566, 0.3188, 0.9622], ["O", 0.7037, 0.0235, 0.7842], ["Ti", 0.6694, 0.8846, 0.7598], ["Ti", 0.0369, 0.528, 0.8035], ["O", 0.8919, 0.5279, 0.7217], ["Ti", 0.7874, 0.841, 0.8251], ["O", 0.1101, 0.9466, 0.7821], ["N", 0.0101, 0.2185, 0.9075], ["O", 0.3178, 0.1595, 0.6699], ["Ti", 0.0821, 0.3441, 0.7586], ["Ti", 0.8615, 0.056, 0.9292], ["O", 0.6022, 0.2054, 0.7855], ["Ti", 0.1646, 0.1911, 0.9325], ["N", 0.0024, 0.8372, 0.7213], ["O", 0.711, 0.4953, 0.9183], ["La", 0.3835, 0.5943, 0.8245], ["O", 0.4959, 0.7208, 0.7753], ["O", 0.6668, 0.9796, 0.9118], ["Ti", 0.6713, 0.9829, 0.6945], ["Ti", 0.8094, 0.8068, 0.6977], ["N", 0.2878, 0.489, 0.726], ["Ti", 0.3277, 0.6466, 0.749], ["O", 0.36, 0.9857, 0.8098], ["La", 0.5863, 0.0871, 0.8762], ["Ti", 0.3529, 0.8558, 0.6998], ["O", 0.062, 0.1741, 0.7805], ["Ti", 0.1706, 0.8333, 0.8098], ["O", 0.3176, 0.8345, 0.8874], ["O", 0.6853, 0.3317, 0.6688], ["Ti", 0.9669, 0.312, 0.8739], ["O", 0.1284, 0.8002, 0.9646], ["Ti", 0.3975, 0.2909, 0.8705], ["Ti", 0.66, 0.4784, 0.8339], ["O", 0.8579, 0.9001, 0.9007], ["Ti", 0.1389, 0.7187, 0.8721], ["O", 0.3195, 0.6673, 0.669], ["O", 0.9722, 0.4851, 0.9597], ["La", 0.6546, 0.6698, 0.899], ["O", 0.3486, 0.6777, 0.9635], ["Ti", 0.0154, 0.9917, 0.757], ["Ti", 0.0164, 0.9113, 0.88], ["La", 0.412, 0.3641, 0.7085], ["O", 0.8251, 0.1485, 0.6694], ["O", 0.6692, 0.1456, 0.7212], ["Ti", 0.1596, 0.4912, 0.6959], ["N", 0.1879, 0.6746, 0.8287], ["N", 0.9966, 0.3303, 0.7169], ["O", 0.5915, 0.4902, 0.7982], ["O", 0.4777, 0.2088, 0.9011], ["O", 0.6168, 0.8014, 0.8393], ["O", 0.1694, 0.073, 0.8979], ["Ti", 0.7727, 0.2415, 0.8049], ["O", 0.6706, 0.8332, 0.9626], ["N", 0.4802, 0.9731, 0.9588], ["N", 0.8206, 0.9862, 0.7222], ["O", 0.1579, 0.3351, 0.6695], ["Ti", 0.153, 0.0106, 0.6959], ["Ti", 0.9901, 0.159, 0.6987], ["O", 0.9493, 0.0021, 0.8407], ["Ti", 0.5235, 0.1675, 0.7452], ["N", 0.0079, 0.0381, 0.957], ["N", 0.348, 0.358, 0.9106], ["O", 0.1747, 0.8407, 0.6702], ["Ti", 0.4108, 0.1758, 0.8058], ["La", 0.2326, 0.517, 0.9235], ["O", 0.8543, 0.6836, 0.6699], ["O", 0.8299, 0.4393, 0.8202], ["N", 0.0065, 0.0084, 0.6706], ["La", 0.7829, 0.591, 0.7612], ["O", 0.687, 0.6838, 0.7256], ["Ti", 0.8051, 0.4072, 0.9323], ["O", 0.8241, 0.1552, 0.9613], ["O", 0.176, 0.3428, 0.9623], ["O", 0.3528, 0.0092, 0.7186], ["N", 0.1317, 0.138, 0.7227], ["O", 0.5027, 0.5009, 0.6683], ["Ti", 0.5271, 0.8464, 0.9405], ["O", 0.5054, 0.9806, 0.6688], ["O", 0.3817, 0.2005, 0.765], ["N", 0.1027, 0.3419, 0.8419], ["Ti", 0.0978, 0.1831, 0.8244], ["O", 0.106, 0.8615, 0.8452], ["N", 0.621, 0.3505, 0.7292], ["Ti", 0.4787, 0.3355, 0.9354], ["O", 0.0231, 0.6706, 0.7842], ["O", 0.791, 0.2928, 0.9007], ["La", 0.2671, 0.9513, 0.9293], ["N", 0.6817, 0.8433, 0.6705], ["O", 0.8153, 0.8466, 0.78], ["Ti", 0.0237, 0.6859, 0.7009], ["O", 0.5193, 0.4986, 0.9621], ["N", 0.5159, 0.485, 0.8589], ["O", 0.5464, 0.2657, 0.8419], ["N", 0.926, 0.3362, 0.779], ["O", 0.5037, 0.854, 0.7235], ["N", 0.282, 0.2087, 0.8323], ["Ti", 0.7656, 0.3344, 0.706], ["N", 0.036, 0.7711, 0.8993], ["O", 0.0652, 0.5138, 0.8853], ["N", 0.3269, 0.1832, 0.9589]]}, "definitions": "The barrier for holes is the channel's valence edge less the insulator's, and that for electrons is the insulator's conduction edge less the channel's. By our own rule, the glass's valence edge passes over one filled level for every 20 anions, which in oxides usually puts it 0.2 to 0.7 eV under the highest, and with nitrogen can put it further. Its conduction edge passes over up to as many empty levels that are spread over fewer than ten atoms.", "run_times": ["r²SCAN and HSE06 on the channel's crystal (8 atoms): 8 s on 16 vCPUs (Intel Xeon).", "melt, quench and vibrations of the glass with PET-MAD, 6 runs (106 atoms): 1,909 to 2,407 s each on 4 vCPUs (AMD EPYC).", "r²SCAN relaxation of the glass in the DFT code, 6 runs (106 atoms): 235 to 516 s each on 16 vCPUs (Intel Xeon).", "levels of the glass in the DFT code, once with HSE06 and twice with dielectric-dependent PBE0, 6 runs (106 atoms): 473 to 537 s each on 16 vCPUs (Intel Xeon).", "melt and quench of the insulator on the channel with PET-MAD, 10 runs (274 atoms): 665 to 1,667 s each on 16 vCPUs (AMD EPYC, Intel Xeon).", "r²SCAN relaxation of the stack in the DFT code, 10 runs (370 atoms): 268 to 507 s each on 16 vCPUs (Intel Xeon)."]}